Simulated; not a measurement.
{"series": "Guests making the same hops into vacancies of amorphous W₂C, in which only the guest changes", "guest": "Si", "host": "amorphous W₂C", "what": "One Si atom on a site of W, hopping into a vacancy of that site's element beside it. A real glass needn't diffuse by vacancies, which can close up, above all when it's warm.", "method": "Plane-wave PAW DFT in our DFT code, in neutral cells at the host's own lattice, with a Gaussian smearing of 0.1 eV and no vibrational terms. r²SCAN relaxed the atoms to about 0.025 eV/Å, and ran climbing-image elastic bands to 0.06, at the one k-point (¼, ¼, ¼) and without the program's default test that a top has only one unstable direction. Its energies are single points with a search for lower electronic states, on a shifted 2×2×2 mesh, with a smooth cutoff centred on 510 eV, and are extrapolated to no smearing. PBEsol and RPBE have the same structures, scaled to the host's volume in that functional, with no relaxation or search of their own, so a very low barrier can come out negative. They start from r²SCAN's state, or for a foreign guest from V to Ni afresh, with a moment on it.", "search": "The learned potential PET-MAD-S 1.6 tried 24 random vacancies, each with up to three of its nearest like atoms. 24 stayed open at both ends of a hop with a barrier, and each took its easiest such hop. r²SCAN ran 12 of them for the host's own atom, and these are among those that it confirmed. So they aren't a fair sample of all its sites, and probably favour that atom over a guest. A guest starts from that atom's band. The potential also relaxed three bowed paths for it, and r²SCAN ran the lowest that went another way, if that was about as low. Other neighbours' hops, and the vacancy's way back round the guest, weren't tried.", "definitions": "The substitution energy is that of exchanging a host atom for the guest, with both elements as reservoirs. It and the binding count from any lower state to which the host relaxed once its atom was put back (host_settled_by_eV). A vacancy's formation energy is against its own element too. The binding is positive where the guest makes the vacancy cheaper to form. The barrier is the path's top over its start. The activation over the host's own atom is the guest's barrier, less that atom's on the same hop and less the binding. An element's reference is its crystal, relaxed in each functional: diamond-type Si; body-centred cubic W. A rate is (kT/h) exp(−barrier/kT), with that prefactor assumed, for a guest that is already at the start. It ignores the hop back, and so is no rate of diffusion. Neighbours lie within 0.45 Å of the sum of the two covalent radii. Charges and volumes are Bader's, and are null where the program warned of unstable basins at or beside the guest, and for Be, whose charges proved erratic. Moments are Hirshfeld's, and in a host that is otherwise no magnet a small one on the cell alone may be an artefact. atoms_near lists those within 3.6 Å of the guest, by their x, y and z from it in Å. band is at the one k-point, and gives each image's distance of the guest from its start in Å, and its energy in eV. Of the other bands, an unfinished one was usually stopped as too high, so its top is no saddle, and one to no well ends under 0.05 eV below its top. band's_warnings are the program's own codes. estimated_change_at_a_relaxed_volume_eV comes from the pressures and the bulk modulus, and isn't included in any value.", "lab_check": "This sort of host hasn't been checked. In metallic glasses, changes between guests in the main method's mean activation over the host's own atom missed those in measured activation energies of diffusion by 105% of their size.", "known_errors": "Sites differ, and one guest's barriers in one host scatter by a median 60% of their mean. A missed path leaves a barrier too high. Twice as many bowed paths from another seed moved 48 barriers by a mean of 0.000 eV (0.0% of their mean size). Going from the one k-point to the mesh moved 1309 barriers of voids and vacancies by a mean of 0.05 eV (5% of their mean size), and a 3×3×3 mesh then moved 16 voids' barriers by a mean of 0.02 eV (1% of their mean size). VASP's r²SCAN, on the same structures, differed from 23 barriers by a mean of 0.005 eV (0.5% of their mean size). The test of a top's order left 13 voids' barriers unchanged, 12 of them in metallic glasses. Three more, in trial cells of nitrides, gave no comparison, as the repeat found a lower start. No larger cell was tried.", "the_host": {"cells": "3 periodic cells with no surface, chosen from four or five for a low energy and no strong Bragg peak, though so small a cell can be partly ordered or demixed. Learned potentials quenched them from the melt (NEP89, under 1 GPa, at about 200 and 800 K/ps). The learned PET-MAD-S 1.6 annealed each briefly and kept whichever of 510 or more local disturbances, swaps of unlike atoms among them, lowered it, and r²SCAN relaxed it to about zero stress. Such a glass can still settle further, and a deposited film can be more porous, less pure or crystalline.", "atoms_in_a_cell": {"C": 36, "W": 72}, "in_r²SCAN_without_spin": {"density_g_cm3": 16.52, "one_cell's_rough_bulk_modulus_GPa": 310, "states_at_the_Fermi_level_per_eV_and_atom": 0.44, "mean_Bader_charges_e": {"C": -1.6, "W": 0.8}}}, "over_the_hops": {"on_W_sites": {"substitution_energy_eV": {"count": 4, "mean": {"r²SCAN": 0.58, "PBEsol": 0.46, "RPBE": 0.52}, "r²SCAN's_range": [-0.58, 1.82], "r²SCAN's_standard_error": 0.53, "methods'_agreement_beyond_0.05_eV": {"on_each_member's_sign": {"agree": 3, "disagree": 1}, "on_each_pair's_order": {"agree": 6, "disagree": 0}}}, "binding_to_the_vacancy_eV": {"count": 2, "mean": {"r²SCAN": -0.85, "PBEsol": -0.85, "RPBE": -0.77}, "r²SCAN's_range": [-1.5, -0.19], "r²SCAN's_standard_error": 0.65, "methods'_agreement_beyond_0.05_eV": {"on_each_member's_sign": {"agree": 2, "disagree": 0}, "on_each_pair's_order": {"agree": 1, "disagree": 0}}}, "barrier_eV": {"count": 2, "mean": {"r²SCAN": 0.65, "PBEsol": 0.58, "RPBE": 0.59}, "r²SCAN's_range": [0.26, 1.04], "r²SCAN's_standard_error": 0.39, "methods'_agreement_beyond_0.05_eV": {"on_each_member's_sign": {"agree": 2, "disagree": 0}, "on_each_pair's_order": {"agree": 1, "disagree": 0}}}, "activation_over_the_host's_own_atom_eV": {"count": 2, "mean": {"r²SCAN": 0.81, "PBEsol": 0.79, "RPBE": 0.7}, "r²SCAN's_range": [0.09, 1.52], "r²SCAN's_standard_error": 0.71, "methods'_agreement_beyond_0.05_eV": {"on_each_member's_sign": {"agree": 1, "disagree": 0, "too_close_to_tell": 1}, "on_each_pair's_order": {"agree": 1, "disagree": 0}}}}}, "hops": [{"hop": 1, "cell": 2, "between_sites_of": "W", "no_barrier": "The guest hardly rests at its start, as its path rises by under 0.05 eV, on the band or in the single points.", "no_binding": "The pair falls from its start with hardly any barrier, so that is no resting place.", "substitution_energy_eV": {"r²SCAN": 1.82, "PBEsol": 1.67, "RPBE": 1.68}, "barrier_of_the_host's_own_atom_eV": {"r²SCAN": 1.32, "PBEsol": 1.24, "RPBE": 1.26}, "vacancy's_formation_energy_with_no_guest_eV": {"r²SCAN": 1.78, "PBEsol": 2.27, "RPBE": 1.76}, "in_r²SCAN": {"with_no_vacancy": {"distance_from_the_site_Å": 0.6, "neighbours": {"C": {"count": 2, "shortest_Å": 1.91, "mean_Å": 2.04}, "W": {"count": 6, "shortest_Å": 2.51, "mean_Å": 2.81}}, "charge_e": 1.0, "volume_Å³": 11.0, "moment_μB": 0.0}, "at_the_start": {"neighbours": {"C": {"count": 3, "shortest_Å": 1.83, "mean_Å": 1.89}, "W": {"count": 6, "shortest_Å": 2.68, "mean_Å": 2.81}}, "charge_e": 2.25, "volume_Å³": 7.3, "moment_μB": 0.0, "atoms_near": "C -0.30 -1.53 0.96; C -0.51 1.79 0.10; C 0.45 -0.31 -1.88; W -0.14 1.67 -2.09; W -2.43 1.08 -0.50; W 1.47 2.42 0.33; W -2.44 -1.25 0.80; W 2.39 0.57 -1.48; W -1.71 -1.06 -2.08; C 2.62 -1.38 -0.26; W 1.48 -2.68 1.09; W 1.72 -2.20 -1.99; W -0.72 -3.35 -0.39"}}}, {"hop": 2, "cell": 2, "between_sites_of": "W", "barrier_eV": {"r²SCAN": 1.04, "PBEsol": 0.96, "RPBE": 0.99}, "end_over_start_eV": {"r²SCAN": -0.47, "PBEsol": -0.41, "RPBE": -0.35}, "substitution_energy_eV": {"r²SCAN": -0.58, "PBEsol": -0.59, "RPBE": -0.55}, "binding_to_the_vacancy_eV": {"r²SCAN": -1.5, "PBEsol": -1.37, "RPBE": -1.38}, "activation_over_the_host's_own_atom_eV": {"r²SCAN": 1.52, "PBEsol": 1.38, "RPBE": 1.4}, "barrier_of_the_host's_own_atom_eV": {"r²SCAN": 1.02, "PBEsol": 0.95, "RPBE": 0.97}, "vacancy's_formation_energy_with_no_guest_eV": {"r²SCAN": -0.14, "PBEsol": 0.26, "RPBE": -0.09}, "log10_of_the_hop's_rate_per_s": {"100 °C": {"r²SCAN": -1.2, "PBEsol": -0.1, "RPBE": -0.5, "spread": 1.1}, "400 °C": {"r²SCAN": 5.4, "PBEsol": 6.0, "RPBE": 5.7, "spread": 0.6}}, "in_r²SCAN": {"with_no_vacancy": {"distance_from_the_site_Å": 0.6, "neighbours": {"W": {"count": 9, "shortest_Å": 2.47, "mean_Å": 2.66}}, "charge_e": -0.27, "volume_Å³": 12.8, "moment_μB": 0.0}, "at_the_start": {"neighbours": {"C": {"count": 1, "shortest_Å": 2.04, "mean_Å": 2.04}, "W": {"count": 7, "shortest_Å": 2.48, "mean_Å": 2.65}}, "charge_e": 0.2, "volume_Å³": 12.7, "moment_μB": 0.0, "atoms_near": "C 2.03 -0.08 0.21; W 0.89 -0.87 2.14; W -0.55 2.25 -1.04; W 1.68 0.32 -1.90; W -1.16 1.42 1.91; W -1.18 -0.73 -2.30; W 1.69 2.09 0.66; C -2.33 -1.41 -0.52; C 0.74 -1.58 -2.22; W -2.80 0.59 -0.35; C -0.46 -2.45 1.53; C -0.17 3.01 1.04; W -2.35 -1.47 1.60; W -1.15 -3.20 -0.35; C 0.61 2.18 -2.74"}, "at_the_top": {"neighbours": {"C": {"count": 3, "shortest_Å": 1.92, "mean_Å": 2.02}, "W": {"count": 4, "shortest_Å": 2.53, "mean_Å": 2.64}}, "charge_e": 1.58, "volume_Å³": 9.5, "moment_μB": 0.0, "atoms_near": "C 0.22 -0.19 -1.90; C 1.49 1.27 0.52; C -2.12 0.05 -0.09; W -1.53 -2.01 0.20; W 0.35 0.69 2.47; W 1.15 1.74 -1.57; C -0.81 -1.11 2.25; W -1.73 0.73 -2.13; W -2.62 -0.03 1.95; W 2.12 -1.12 -2.30; W 0.68 -2.67 1.94; W -0.71 -2.02 -2.62"}, "moving_most_across_the_top": "the guest", "at_the_end": {"neighbours": {"C": {"count": 2, "shortest_Å": 1.88, "mean_Å": 1.9}, "W": {"count": 8, "shortest_Å": 2.6, "mean_Å": 2.78}}, "charge_e": 1.15, "volume_Å³": 9.6, "moment_μB": 0.0}, "jump_Å": 2.62, "neighbours_left_behind": 5, "other_atoms_that_moved_over_1_Å": [], "band": [[0.0, 0.0], [0.1, 0.09], [0.2, 0.26], [1.0, 1.01], [1.5, 1.06], [2.0, 0.7], [2.5, -0.19], [2.6, -0.42], [2.6, -0.55]], "moved_with_spin": false, "rise_in_the_cell's_pressure_from_start_to_top_GPa": -0.25, "estimated_change_at_a_relaxed_volume_eV": {"barrier": -0.01}}}, {"hop": 3, "cell": 3, "between_sites_of": "W", "barrier_eV": {"r²SCAN": 0.26, "PBEsol": 0.2, "RPBE": 0.19}, "end_over_start_eV": {"r²SCAN": -0.43, "PBEsol": -0.31, "RPBE": -0.38}, "substitution_energy_eV": {"r²SCAN": 0.05, "PBEsol": -0.12, "RPBE": 0.04}, "binding_to_the_vacancy_eV": {"r²SCAN": -0.19, "PBEsol": -0.33, "RPBE": -0.16}, "activation_over_the_host's_own_atom_eV": {"r²SCAN": 0.09, "PBEsol": 0.2, "RPBE": -0.01}, "barrier_of_the_host's_own_atom_eV": {"r²SCAN": 0.36, "PBEsol": 0.34, "RPBE": 0.36}, "vacancy's_formation_energy_with_no_guest_eV": {"r²SCAN": 1.84, "PBEsol": 2.07, "RPBE": 1.82}, "log10_of_the_hop's_rate_per_s": {"100 °C": {"r²SCAN": 9.4, "PBEsol": 10.2, "RPBE": 10.3, "spread": 0.9}, "400 °C": {"r²SCAN": 11.2, "PBEsol": 11.6, "RPBE": 11.7, "spread": 0.5}}, "in_r²SCAN": {"with_no_vacancy": {"distance_from_the_site_Å": 0.2, "neighbours": {"C": {"count": 2, "shortest_Å": 2.01, "mean_Å": 2.1}, "W": {"count": 7, "shortest_Å": 2.47, "mean_Å": 2.74}}, "charge_e": 0.63, "volume_Å³": 12.0, "moment_μB": 0.0}, "at_the_start": {"neighbours": {"C": {"count": 1, "shortest_Å": 1.99, "mean_Å": 1.99}, "W": {"count": 5, "shortest_Å": 2.57, "mean_Å": 2.68}}, "charge_e": 0.5, "volume_Å³": 15.4, "moment_μB": 0.0, "atoms_near": "C 1.07 -1.60 0.50; C -0.73 0.28 -2.31; W -1.80 -1.24 -1.35; W 1.90 1.76 -0.04; W 1.66 -0.15 2.10; W 2.37 -0.82 -0.96; W -0.69 -2.50 1.21; C 1.49 1.94 1.99; W 0.41 -1.33 -2.93; C -0.81 -3.08 -0.83; W -2.75 -0.81 1.64; W 0.82 1.61 -2.92; C -3.46 -0.40 -0.29; C 2.69 1.20 -1.92"}, "at_the_top": {"neighbours": {"C": {"count": 1, "shortest_Å": 2.07, "mean_Å": 2.07}, "W": {"count": 7, "shortest_Å": 2.53, "mean_Å": 2.83}}, "charge_e": 0.34, "volume_Å³": 16.1, "moment_μB": 0.0, "atoms_near": "C -0.73 -0.12 -1.93; W -1.74 -1.67 -0.77; W 2.07 1.40 0.44; C 1.14 -2.05 1.02; W 2.43 -1.23 -0.38; W 0.84 1.22 -2.49; W 0.50 -1.71 -2.37; W -1.88 1.58 -1.76; W 1.68 -0.57 2.52; C 2.78 0.77 -1.45; C 1.53 1.51 2.45; W 0.56 3.23 -0.46; W -0.61 -2.90 1.73; C -3.43 -0.83 0.22; C -0.74 -3.49 -0.31"}, "moving_most_across_the_top": "the guest", "at_the_end": {"neighbours": {"C": {"count": 1, "shortest_Å": 1.95, "mean_Å": 1.95}, "W": {"count": 8, "shortest_Å": 2.74, "mean_Å": 2.83}}, "charge_e": 0.42, "volume_Å³": 16.3, "moment_μB": 0.0}, "jump_Å": 2.4, "neighbours_left_behind": 4, "other_atoms_that_moved_over_1_Å": [], "band": [[0.0, 0.0], [0.7, 0.21], [1.0, 0.11], [1.3, 0.0], [1.8, 0.04], [2.1, -0.25], [2.3, -0.26], [2.4, -0.25], [2.4, -0.41]], "other_bands'_tops_eV": ["0.26"], "moved_with_spin": false, "rise_in_the_cell's_pressure_from_start_to_top_GPa": 0.05, "estimated_change_at_a_relaxed_volume_eV": {"barrier": 0.0}}}, {"hop": 4, "cell": 3, "between_sites_of": "W", "no_barrier": "From both sites the guest relaxed to within 1 Å of one place, so it makes no hop between them.", "no_binding": "The guest's places with and without the vacancy are 2.7 Å apart, so the difference between two sites would count as binding.", "doubts": ["At the start, the guest lies over 1 Å from its place in the hop of the host's own atom."], "substitution_energy_eV": {"r²SCAN": 1.02, "PBEsol": 0.86, "RPBE": 0.93}, "barrier_of_the_host's_own_atom_eV": {"r²SCAN": 0.66, "PBEsol": 0.6, "RPBE": 0.65}, "vacancy's_formation_energy_with_no_guest_eV": {"r²SCAN": 0.94, "PBEsol": 1.28, "RPBE": 0.91}, "in_r²SCAN": {"with_no_vacancy": {"distance_from_the_site_Å": 0.5, "neighbours": {"C": {"count": 2, "shortest_Å": 2.04, "mean_Å": 2.11}, "W": {"count": 8, "shortest_Å": 2.54, "mean_Å": 2.75}}, "charge_e": 0.75, "volume_Å³": 10.7, "moment_μB": 0.0}, "at_the_start": {"neighbours": {"C": {"count": 2, "shortest_Å": 1.91, "mean_Å": 1.93}, "W": {"count": 6, "shortest_Å": 2.5, "mean_Å": 2.79}}, "charge_e": 1.23, "volume_Å³": 10.5, "moment_μB": 0.0, "atoms_near": "C 0.92 -1.52 0.69; C -0.71 0.11 -1.82; W -0.77 1.78 1.58; W 1.85 1.81 0.17; W -2.01 -1.41 -1.08; W 1.37 -0.20 2.40; W -0.87 -2.56 1.48; W 0.64 1.55 -2.65; C 1.27 1.91 2.20; C 2.47 1.10 -1.69; W 1.09 -3.00 -0.86; C -1.02 -3.16 -0.56; W -0.07 -1.47 -3.07; W -2.11 1.82 -2.00"}}}], "run_times": ["r²SCAN relaxations and elastic bands in our DFT code, for a hop into a vacancy, 4 runs (107 atoms): 27 to 54 s each on one H200.", "searches for lower electronic states, and single points in r²SCAN, PBEsol and RPBE, in our DFT code, 7 runs (107 to 108 atoms): 27 to 97 s each on one H200.", "a search for paths on the learned potential PET-MAD-S 1.6, 4 runs (107 atoms): 338 to 472 s each on 4 vCPUs (AMD EPYC).", "r²SCAN relaxations and elastic bands in our DFT code, for a hop into a vacancy, 4 runs (107 atoms): 261 to 1,132 s each on 16 vCPUs (AMD EPYC 9755, AMD EPYC 9R45, Intel Xeon 6975P-C).", "searches for lower electronic states, and single points in r²SCAN, PBEsol and RPBE, in our DFT code, 4 runs (107 atoms): 33 to 102 s each on one H100.", "r²SCAN relaxations in our DFT code, of a guest on the host's site, 4 runs (108 atoms): 90 to 207 s each on 8 vCPUs (AMD EPYC).", "searches for lower electronic states, and single points in r²SCAN, PBEsol and RPBE, in our DFT code, 4 runs (108 atoms): 525 to 2,036 s each on 16 vCPUs (AMD EPYC, AMD EPYC 9755, Intel Xeon, Intel Xeon Platinum 8175M).", "r²SCAN relaxation of an element's crystal in our DFT code, 2 runs (1 to 2 atoms): 6 to 9 s each on 8 vCPUs (AMD EPYC).", "PBEsol relaxation of an element's crystal in our DFT code, 2 runs (1 to 2 atoms): 5 to 7 s each on 8 vCPUs (AMD EPYC).", "RPBE relaxation of an element's crystal in our DFT code, 2 runs (1 to 2 atoms): 6 to 8 s each on 8 vCPUs (AMD EPYC)."]}